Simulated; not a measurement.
{"formula": "Y3SbO3", "space_group": "C2/m", "property": "band gap under pressure", "method": {"name": "r²SCAN, from cells of slightly less and more volume with the shape and atoms relaxed, at 0 K", "program": "dft", "known_error": "In our tests of r²SCAN on nine mostly stiff crystals without moments, the gap's dE/d ln V was on average 1.0 eV from the measured one and its dE/dP 7 meV per GPa, though a soft crystal's error per GPa can be many times that."}, "notes": ["The slopes leave out spin–orbit coupling, which can change them."], "values": {"gap_slope_with_pressure_meV_per_GPa": 13.9, "gap_slope_with_log_volume_eV": -1.47, "least_direct_gap_slope_with_log_volume_eV": -1.62, "hydrostatic_bulk_modulus_GPa": 106}, "structure": {"cell": {"a": 13.067, "b": 3.856, "c": 11.702, "beta": 118.43}, "sites": [["Y", "4i", 0.1204, 0, 0.4419], ["Y", "4i", 0.1285, 0, 0.9009], ["Y", "4i", 0.3431, 0, 0.793], ["Sb", "4i", 0.3813, 0, 0.3189], ["O", "4i", 0.0629, 0, 0.1924], ["O", "4i", 0.3108, 0, 0.5913], ["O", "4i", 0.3363, 0, 0.9851]], "relaxed_in": "r²SCAN", "starting_structure": "a guess, made by putting other elements into another crystal's structure, and relaxing or resizing it with learned potentials"}, "ground_state": {"method": "r²SCAN", "program": "dft", "energy_above_hull_meV_per_atom": 39, "band_gap_eV": 0.7, "band_gap_with_spin_orbit_eV": 0.7, "magnetic_order": "none"}, "notes_on_the_results": {"notes": ["With 2% less and more volume (steps of 0.02 in ln V), and the shape and atoms relaxed, the pressure changes by +2.20 and −2.03 GPa, which is a bulk modulus of 106 GPa. Each 1% of volume changes a by 0.36%, b by 0.22% and c by 0.41%, and the angles too.", "The r²SCAN gap changes by +30 meV when squeezed and by −29 meV when stretched, so dE/d ln V is −1.47 eV and dE/dP is 13.9 meV per GPa.", "The least direct gap changes by +31 meV when squeezed and by −34 meV when stretched, so its dE/d ln V is −1.62 eV and its dE/dP is 15.3 meV per GPa.", "The remaining notes are on the crystal's structure and ground state.", "At its size, the gap in r²SCAN is typically 20 to 40% too narrow, by our tests, and can be under half the real one."]}, "run_times": {"this_property": ["r²SCAN relaxation in a fixed cell, 7 runs (14 atoms, 160 k-points): from 13 s (3 steps) to 28 s (5 steps) on 16 vCPUs, summing to 2.3 min.", "r²SCAN single point with band energies, 3 runs (14 atoms, 108 k-points, bands at 39 k-points): 7 to 12 s each on 16 vCPUs (AMD EPYC), summing to 27 s.", "Together these used 43 vCPU-minutes."]}}